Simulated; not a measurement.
{"formula": "Gd4GaSbS9", "space_group": "Aea2", "property": "relaxed structure and ground state", "method": {"name": "HSEsol", "program": "dft", "in_general": "The crystal is relaxed with density functional theory in a plane-wave PAW code, using HSEsol, a hybrid of PBEsol with a quarter of exact exchange at short range, with spin. DFT starts from a learned potential's guess (PET-MAD or PET-OMat) where that lies near the starting structure, and from the starting structure too where the guess goes far. A few collinear magnetic orders are tried wherever a moment survives, and the relaxation keeps the starting symmetry unless such an order lowers it. All this is at 0 K, for perfectly ordered crystals, without zero-point energy, spin–orbit coupling, a Hubbard U or long-range dispersion forces. Here r²SCAN relaxes each crystal first and searches its magnetic orders. HSEsol then relaxes it again on a coarser k-mesh, and its energy is corrected to the usual mesh by the change that r²SCAN shows between the two. In HSE06, where we tested it, that leaves an error of about 2 meV per atom in an insulator, and up to 20 in a metal. Where both functionals give a crystal no moments and a gap of over 0.15 eV, and r²SCAN shows that the coarser mesh displaces its structure, that is corrected in the same way.", "caveats": ["HSEsol keeps HSE06's screening length, which HSE06's authors chose partly by its agreement with 13 solids' measured band gaps, and this crystal may have been among them."]}, "values": {"volume_Å3_per_atom": 21.77, "density_g_per_cm3": 5.64, "formation_energy_eV_per_atom": -1.757, "band_gap_eV": 3.01, "least_direct_gap_eV": 3.07, "magnetic_order": "antiferromagnetic", "net_spin_moment_μB_per_formula_unit": 0.0, "largest_atomic_spin_moment_μB": 6.98}, "structure": {"cell": {"a": 13.452, "b": 13.794, "c": 14.077}, "sites": [["Gd", "8b", 0.1007, 0.1728, 0], ["Gd", "8b", 0.1036, 0.11, 0.4513], ["Gd", "8b", 0.1842, 0.167, 0.7186], ["Gd", "8b", 0.1858, 0.3911, 0.4916], ["Ga", "8b", 0.0915, 0.3952, 0.2274], ["Sb", "8b", 0.1136, 0.4198, 0.7633], ["S", "4a", 0, 0, 0.0077], ["S", "4a", 0, 0, 0.6352], ["S", "8b", 0.0097, 0.1947, 0.8209], ["S", "8b", 0.0684, 0.2534, 0.5763], ["S", "8b", 0.0809, 0.0933, 0.2544], ["S", "8b", 0.1004, 0.4088, 0.9356], ["S", "8b", 0.1893, 0.3023, 0.1322], ["S", "8b", 0.1985, 0.4874, 0.3152], ["S", "8b", 0.2443, 0.2341, 0.3858], ["S", "8b", 0.2473, 0.0579, 0.0717]], "relaxed_in": "HSEsol", "starting_structure": "a measured one from the Crystallography Open Database", "before_relaxation": {"space_group": "Aea2", "cell": {"a": 13.573, "b": 13.896, "c": 14.098}, "sites": [["Gd", "8b", 0.101, 0.172, 0], ["Gd", "8b", 0.1039, 0.1115, 0.4466], ["Gd", "8b", 0.1817, 0.1657, 0.7164], ["Gd", "8b", 0.1859, 0.3907, 0.4893], ["Ga", "8b", 0.0923, 0.3948, 0.2267], ["Sb", "8b", 0.1127, 0.4204, 0.7597], ["S", "4a", 0, 0, 0.0077], ["S", "4a", 0, 0, 0.6365], ["S", "8b", 0.0072, 0.1948, 0.8212], ["S", "8b", 0.0677, 0.253, 0.5746], ["S", "8b", 0.0815, 0.0936, 0.2481], ["S", "8b", 0.0994, 0.41, 0.9325], ["S", "8b", 0.19, 0.3021, 0.1313], ["S", "8b", 0.1973, 0.4885, 0.314], ["S", "8b", 0.2459, 0.2342, 0.3832], ["S", "8b", 0.249, 0.0572, 0.0691]]}}, "measured": ["Measured at an unlisted temperature: a = 13.573 Å, b = 13.896 Å and c = 14.098 Å (Chen et al., Journal of the American Chemical Society, 2011; COD 4105841). The relaxed volume is 1.8% smaller. In the measured cell, the relaxed fractional coordinates put every atom within 0.06 Å of its measured place."], "notes_on_the_results": {"notes": ["Relaxed Gd₄GaSbS₉: space group Aea2, 60 atoms in the primitive cell, 21.77 Å³ per atom, 5.64 g/cm³", "Neighbours: Gd1 has 7 S (6 at 2.71 to 2.84 and 1 at 3.38 Å) [1 more S at 3.75 Å]. Gd2 has 7 S (6 at 2.69 to 2.80 and 1 at 3.31 Å) [2 more S at 3.60 to 3.69 Å]. Gd3 has 8 S (6 at 2.70 to 2.83 and 2 at 3.36 to 3.58 Å). Gd4 has 7 S at 2.69 to 2.99 Å [1 more S at 3.75 Å]. Ga has 4 S at 2.26 to 2.30 Å [GaS₄ tetrahedron, angles 106 to 112°]. Sb has 4 S (2 at 2.44, 1 at 2.63 and 1 at 2.79 Å) [SbS₄, all to one side, with angles of 80 to 160°]. S1 has 4 Gd (2 at 2.74 and 2 at 2.92 Å). S2 has 2 Ga at 2.30 Å (111° apart) and 4 Gd (2 at 3.31 and 2 at 3.58 Å). S3 has 1 Ga at 2.26 Å and 2 Gd at 2.78 and 2.82 Å. S4, S9 and S10 have 4 Gd at 2.69 to 2.80 Å. S5 has 2 Sb at 2.44 and 2.63 Å and 2 Gd at 2.80 and 3.36 Å. S6 has 1 Sb at 2.44 Å and 4 Gd (3 at 2.77 to 2.99 and 1 at 3.38 Å). S7 has 1 Ga at 2.27 Å and 3 Gd (1 at 2.80, 1 at 2.84 and 1 at 2.87 Å). S8 has 1 Ga at 2.28 Å, 1 Sb at 2.79 Å and 2 Gd at 2.82 and 2.83 Å. The shortest Gd–Sb distance is 3.67 Å, Sb–Sb 3.77 Å, Ga–Ga 3.80 Å, Gd–Ga 3.81 Å and Gd–Gd 3.95 Å.", "Formation energy: −1.757 eV per atom, from ferromagnetic hcp Gd (space group P6_3/mmc), α-Ga (space group Cmce), rhombohedral Sb (space group R-3m) and orthorhombic S₈ (space group Fddd).", "Magnetism: undecided, since the lowest states are too close to rank with confidence. One has a net moment of 3.5 μB per formula unit, and the results here are for another, which is antiferromagnetic, with no net moment. That doubt is from r²SCAN's search. Spins are opposed in all of the Gd1–Gd4 pairs at 3.95 Å and in all of the Gd2–Gd3 pairs at 4.00 Å. The pairs that S bridges at over 140° are Gd–S–Gd at 5.23 to 6.77 Å (142 to 175°), all opposed; and Gd–S–Gd at 5.41 Å (146°) and 6.61 Å (147°), all parallel. The moments within atomic spheres, whose radii are about 0.4 of each atom's shortest bond and so grow with it, are Gd1 ±6.98, Gd2 ±6.98, Gd3 ±6.98, Gd4 ±6.98 μB. r²SCAN searched the magnetic orders from 87 collinear starts, and its best with opposed spins was then relaxed in HSEsol, as were parallel spins. In HSEsol it lies 1.3 meV per Gd below them. In r²SCAN itself, the best order with opposed spins lies 2.0 meV per Gd below parallel spins.", "r²SCAN had relaxed the crystal to 22.54 Å³ per atom.", "Band gap (HSEsol): 3.01 eV, indirect, from a point near k = (0.33, 0, 0) to the zone-boundary point k = (0, 0, 1). The least direct gap is 3.07 eV, at a point near k = (0.29, 0, 0.17). On this structure r²SCAN's gap is 2.49 eV, and its least direct gap is 2.57 eV. Here k is in the reciprocal axes of the conventional cell."]}, "run_times": {"this_calculation": ["The learned potential PET-OMat, first guess at the structure, which DFT may not use (60 atoms): 10 s on 4 vCPUs (Intel Xeon).", "r²SCAN single point, 94 runs (60 atoms, spin-polarised): from 13 s (4 k-points, light settings) to 3.8 min (32 k-points) on 16 vCPUs, summing to 53 min.", "r²SCAN single point, 2 runs (60 atoms, 2 k-points, spin-polarised): 32 to 38 s each on 4 vCPUs (AMD EPYC).", "r²SCAN relaxation (60 atoms, 8 k-points, spin-polarised, 7 steps): 1.9 min on 16 vCPUs (AMD EPYC).", "HSEsol single point, 4 runs (60 atoms, 2 k-points, spin-polarised): 7.7 to 16 min each on 32 vCPUs, summing to 46 min.", "PBEsol+U single point, 2 runs (60 atoms, 4 k-points, spin-polarised): 38 to 39 s each on 4 vCPUs (AMD EPYC).", "HSEsol relaxation, 2 runs (60 atoms, 2 k-points, spin-polarised, 7 steps): 60 to 92 min each on 32 vCPUs.", "r²SCAN single point with band energies, 3 runs (60 atoms, 32 k-points, spin-polarised): from 3.8 min (bands at 31 k-points) to 7.4 min (bands at 21 k-points) on 16 vCPUs, summing to 17 min.", "HSEsol single point with band energies (60 atoms, 4 k-points, bands at 2 k-points, spin-polarised): 20 min on 32 vCPUs (AMD EPYC).", "Together these used 136 vCPU-hours."]}}